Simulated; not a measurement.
{"formula": "Sr2Ga3Al4Sn", "space_group": "P-4m2", "property": "Bader charges", "method": {"name": "r²SCAN, with Bader's analysis of the density", "program": "our DFT code", "known_error": "In our tests on over 100 crystals, our DFT code's and VASP's mean charges of an element differed by 0.01 e in the median, and by about 0.3 e at most, in perchlorates, where our DFT code's match a calculation with all the electrons."}, "notes": ["Sites are numbered by element in the order of the structure's list, and are given only where an element's atoms differ by 0.05 e or more.", "A Bader charge is not an oxidation state: in a salt it's usually smaller, and in an alloy it also counts how the atoms share the space.", "Our own script averages the atoms' charges, and gives any maximum of the density on a bond between two like atoms of a non-metal or metalloid to those atoms.", "Electrons between the atoms, as in an electride, count as an atom's unless the density has a maximum there.", "The values leave out spin–orbit coupling."], "values": {"mean_charges_e": {"Sr": 1.37, "Ga": -1.57, "Al": 0.84, "Sn": -1.4}, "charges_of_unlike_sites_e": {"Ga1": -0.94, "Ga2": -1.89, "Al1": 0.78, "Al2": 0.76, "Al3": 0.92}, "mean_basin_volumes_Å3": {"Sr": 19.9, "Ga": 29.9, "Al": 15.5, "Sn": 33.6}}, "structure": {"cell": {"a": 4.562, "c": 10.812}, "sites": [["Sr", "2g", 0, 0.5, 0.2554], ["Ga", "1a", 0, 0, 0], ["Ga", "2g", 0, 0.5, 0.6275], ["Al", "1c", 0.5, 0.5, 0.5], ["Al", "1d", 0, 0, 0.5], ["Al", "2g", 0, 0.5, 0.8615], ["Sn", "1b", 0.5, 0.5, 0]], "relaxed_in": "r²SCAN", "starting_structure": "a calculated one from the Alexandria database"}, "ground_state": {"method": "r²SCAN", "program": "our DFT code", "energy_above_hull_meV_per_atom": 63, "magnetic_order": "none"}, "run_times": {"this_property": ["Our DFT code, r²SCAN single point with Bader charges (10 atoms, 384 k-points): 41 s on 4 vCPUs (Intel Xeon)."]}}